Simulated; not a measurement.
{"formula": "Ti3V2O9", "space_group": "C2/c", "property": "electronic permittivity and Born charges", "method": {"name": "HSE06 perturbation theory, with the ions held, on the structure from r²SCAN+U (U = 1.4 eV on Ti and 1 eV on V), in its magnetic order", "program": "dft", "known_error": "In our tests of HSE06 on 15 magnetic insulators, beside four in which it gave no value or didn't finish, the electronic permittivity was typically 6% from the measured one, and no crystal's mean error was much over 10%, except in two compounds of Eu, whose values were 20 and 51% too high."}, "notes": ["The indices and the reflectance, at normal incidence, hold well below the gap and above the vibrations, and the polarisability is by Clausius and Mossotti's relation. A single permittivity is a mean over directions, and the single index and the reflectance follow from the mean electronic permittivity. The principal indices are listed lowest first, and the birefringence is their spread.", "Tensors have x along a and y in the plane of a and b, and a Born tensor is that of the atom at its site's listed position, with a row for each direction of the field. An element's sites are numbered in the structure's order.", "The structure's stability wasn't tested in HSE06.", "The remaining notes are on the crystal's structure and ground state.", "In our tests on oxides, the gap in r²SCAN with a U missed measured ones by 0.5 eV on average, and was about as often too wide as too narrow.", "r²SCAN+U can choose the wrong magnetic order, or give one to a crystal that really has none."], "caution": "Some of these results are doubtful; see the notes after them.", "values": {"electronic_permittivity": 5.91, "refractive_index": 2.43, "principal_refractive_indices": [2.363, 2.462, 2.468], "birefringence": 0.105, "reflectance_below_the_gap": 0.174, "electronic_polarisability_Å3_per_formula_unit": 21.5, "electronic_permittivity_tensor": [[6.06, 0, 0.11], [0, 6.06, 0], [0.11, 0, 5.61]], "born_charges_e": [{"site": "Ti1", "mean": 6.28, "tensor": [[6.69, -0.79, -0.37], [0.23, 6.51, -0.11], [-0.38, -0.69, 5.65]]}, {"site": "Ti2", "mean": 6.14, "tensor": [[6.06, 0.37, 0.32], [-0.13, 6.42, 0.18], [0.02, 0.25, 5.93]]}, {"site": "V", "mean": 3.63, "tensor": [[3.96, 0.61, 0.04], [0.45, 3.55, 0.3], [0.32, 0.36, 3.39]]}, {"site": "O1", "mean": -2.8, "tensor": [[-1.7, 0, 0.28], [0, -2.67, 0], [0.49, 0, -4.03]]}, {"site": "O2", "mean": -2.57, "tensor": [[-2.05, -0.23, 0.33], [-0.25, -2.79, -0.62], [0.18, -0.71, -2.87]]}, {"site": "O3", "mean": -2.98, "tensor": [[-4.87, 0.09, -0.6], [0.41, -2.66, 0.56], [-0.7, 0.43, -1.4]]}, {"site": "O4", "mean": -2.88, "tensor": [[-3.91, 0.54, -0.35], [0.65, -3.11, 0.91], [-0.32, 0.91, -1.62]]}, {"site": "O5", "mean": -3.09, "tensor": [[-1.68, -0.69, 0.31], [-0.72, -3.34, -0.86], [0.43, -1.14, -4.24]]}]}, "structure": {"cell": {"a": 16.96, "b": 5.032, "c": 7.075, "beta": 105.66}, "sites": [["Ti", "4a", 0, 0, 0], ["Ti", "8f", 0.2156, 0.0027, 0.076], ["V", "8f", 0.0749, 0.5004, 0.3953], ["O", "4e", 0, 0.8206, 0.25], ["O", "8f", 0.0442, 0.3402, 0.1261], ["O", "8f", 0.1082, 0.1436, 0.521], ["O", "8f", 0.1767, 0.33, 0.9332], ["O", "8f", 0.2263, 0.1734, 0.3209]], "relaxed_in": "r²SCAN+U (U = 1.4 eV on Ti and 1 eV on V)", "starting_structure": "a calculated one from the Open Quantum Materials Database"}, "ground_state": {"method": "r²SCAN+U", "program": "dft", "energy_above_hull_meV_per_atom": 14, "magnetic_order": "antiferromagnetic"}, "notes_on_the_results": {"notes": ["Where the gap without exact exchange is narrow or closed, as it is here, HSE06's electronic permittivity can be far off."]}, "run_times": {"this_property": ["HSE06 single point (28 atoms, 36 k-points, spin-polarised): 24 min on 16 vCPUs (AMD EPYC).", "HSE06 DFPT permittivity and Born charges with their ground state (28 atoms, 36 k-points, spin-polarised): 81 min on 32 vCPUs (AMD EPYC).", "Together these used 50 vCPU-hours."]}}